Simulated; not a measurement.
{"formula": "La3Pd2Ag3", "space_group": "Cmcm", "property": "plasma frequency and Fermi velocity", "method": {"name": "r²SCAN", "program": "The DFT code and BoltzTraP2 26.3.1", "known_error": "In our tests on 28 metals, its plasma frequencies missed the measured ones by 13% in the median and were mostly too high, most of all in the magnets Fe and FeSn, at 1.7 and 2.6 times the measured."}, "notes": ["BoltzTraP2 interpolated the bands from 740 irreducible k-points. The sums over the Fermi surface are at 300 K, without spin–orbit coupling. The plasma frequency is Drude's, unscreened. All electrons are taken to have one mean free path λ, which isn't calculated. Correlations that make electrons heavier are left out."], "values": {"plasma_frequency_eV": 2.77, "rms_fermi_velocity_1e5_m_per_s": 3.7, "resistivity_times_mean_free_path_1e-16_ohm_m2": 25.2, "lowest_plasma_frequency_eV": 2.04, "highest_plasma_frequency_eV": 3.27, "resistivity_times_mean_free_path_along_best_axis_1e-16_ohm_m2": 18.4, "resistivity_times_mean_free_path_along_worst_axis_1e-16_ohm_m2": 42.7}, "structure": {"cell": {"a": 4.179, "b": 10.548, "c": 17.684}, "sites": [["La", "4c", 0, 0.1681, 0.25], ["La", "8f", 0, 0.4344, 0.1031], ["Pd", "8f", 0, 0.2762, 0.6225], ["Ag", "4c", 0, 0.8843, 0.25], ["Ag", "8f", 0, 0.1451, 0.0269]], "relaxed_in": "r²SCAN", "starting_structure": "a calculated one from the Alexandria database"}, "ground_state": {"method": "r²SCAN", "program": "dft", "energy_above_hull_meV_per_atom": 31, "magnetic_order": "none"}, "notes_on_the_results": {"notes": ["The plasma frequency is 3.27 eV along a, 2.84 along c and 2.04 along b, with a root mean square of 2.77. On their own k-mesh, these sums have 0.52 states per eV and atom at the Fermi level.", "The resistivity times λ is 18.4 × 10⁻¹⁶ Ω m² along a, 24.2 along c and 42.7 along b, with a harmonic mean of 25.2."]}, "run_times": {"this_property": ["r²SCAN single point with band energies, 7 runs (16 atoms, 160 k-points): from 19 s (bands at 114 k-points) to 96 s (bands at 320 k-points) on 16 vCPUs (AMD EPYC), summing to 6.2 min.", "BoltzTraP2, band interpolation and Boltzmann transport, 4 runs (16 atoms, 9 bands): from 2 s (54 irreducible k-points) to 6 s (740 irreducible k-points) on 4 vCPUs (AMD EPYC), summing to 13 s.", "Together these used 1.7 vCPU-hours."]}}